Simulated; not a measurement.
{"formula": "MgCo2Cl6", "space_group": "C2/m", "property": "refractive index and optical absorption", "method": {"name": "r²SCAN+U+rVV10 by independent particles, moved to HSE06's gap, without excitons, local fields, phonons or spin–orbit coupling", "program": "dft", "known_error": "We have no test on magnets, and in our tests on 54 other crystals with direct gaps over 1.2 eV, it missed the refractive index measured below the gap by 3% on average."}, "notes": ["In a magnet one shift for all transitions is crude, and those within an ion's own shell, which colour many such crystals, are missing. Local fields would lower the index and the absorption most for light polarised perpendicular to its layers. In our tests on four layered semiconductors, that index less the one within the layers was 0.2 to 0.6 too high, so a large birefringence may be half the real one, and a small one many times too small or of the wrong sign.", "The onsets share the error of HSE06's gap. In our tests on 44 magnetic insulators of 3d metals, HSE06 missed the measured gap, mostly an edge of absorption, by 0.7 eV on average, and was usually too wide.", "The remaining notes are on the crystal's structure and ground state.", "In our tests on five chlorides and bromides, the gap in r²SCAN with a U was up to 1.5 eV too narrow.", "r²SCAN+U+rVV10 can choose the wrong magnetic order, or give one to a crystal that really has none."], "structure": {"cell": {"a": 11.869, "b": 3.711, "c": 9.749, "beta": 96.28}, "sites": [["Mg", "2a", 0, 0, 0], ["Co", "4i", 0.2897, 0, 0.2753], ["Cl", "4i", 0.0995, 0, 0.2317], ["Cl", "4i", 0.1503, 0, 0.602], ["Cl", "4i", 0.3713, 0, 0.0681]], "relaxed_in": "r²SCAN+U+rVV10 (U = 2.3 eV on Co)", "starting_structure": "a calculated one from the Alexandria database"}, "values": {"refractive_index_at_long_wavelengths": 1.75, "electronic_permittivity": 3.05, "refractive_index_at_589_nm": 1.77, "refractive_index_at_589_nm_by_polarisation": {"along c": 1.76, "perpendicular to the bc plane": 1.78, "along b": 1.78}, "birefringence_at_long_wavelengths": 0.017, "birefringence_at_589_nm": 0.02, "abbe_number": 36, "onset_of_direct_absorption_at_1_per_μm_eV": 4.59, "onset_above_band_gap_eV": 0.08, "onset_of_direct_absorption_at_10_per_μm_eV": 4.78, "direct_absorption_at_589_nm_per_μm": 0, "efficiency_of_an_ideal_solar_cell_0.5_μm_thick_by_direct_absorption_percent": 0.0}, "ground_state": {"method": "r²SCAN+U+rVV10", "program": "dft", "energy_above_hull_meV_per_atom": 77, "magnetic_order": "antiferromagnetic"}, "notes_on_the_results": {"notes": ["Every transition is moved up by 1.09 eV, which makes the least direct gap 4.51 eV, as in HSE06. That is also its band gap.", "The transition across r²SCAN+U+rVV10's least direct gap is forbidden or nearly so: its Kane energy 2|p|²/m is under 0.01 eV. No transition at that point up to 3.0 eV higher has a mean Kane energy of 1 eV.", "Some polarisation reaches 1 per μm at 4.57 eV, and at 4.68 eV all of them do, a spread of 0.11 eV. The first polarisation lies at 28° from b and the last at 23° from c, 82° apart.", "Up to 12 eV, the mean ε₂, smoothed by 0.1 eV, has peaks of 0.95 at 5.4 eV, 1.2 at 6.8 eV and 4.7 at 11.0 eV."]}, "run_times": {"this_property": ["HSE06 single point with band energies (18 atoms, 12 k-points, bands at 8 k-points, spin-polarised): 78 s on 16 vCPUs (Intel Xeon).", "r²SCAN+U+rVV10 single point with independent-particle optics (18 atoms, 96 k-points, 185 bands, k·p interpolation between the k-points, spin-polarised): 3.6 min on 16 vCPUs (Intel Xeon).", "r²SCAN+U+rVV10 single point with independent-particle optics (18 atoms, 96 k-points, 1 k-point for the optics, 56 empty bands, spin-polarised): 1.7 min on 16 vCPUs (Intel Xeon).", "Together these used 1.8 vCPU-hours."]}}